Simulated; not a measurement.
{"formula": "Li3SrOsN3", "space_group": "R-3", "property": "refractive index and optical absorption", "method": {"name": "r²SCAN by independent particles, moved to HSE06's gap, without excitons, local fields, phonons or spin–orbit coupling", "program": "dft", "known_error": "We have no test on magnets, and in our tests on 54 other crystals with direct gaps over 1.2 eV, it missed the refractive index measured below the gap by 3% on average."}, "notes": ["Spin–orbit coupling, which is left out, may change the gap and this spectrum.", "The onsets share the error of HSE06's gap. In our one test on a magnet of a 4d or 5d metal HSE06's gap was about 2 eV wider than the measured one, and in 44 magnetic insulators of 3d metals it missed by 0.7 eV on average.", "The remaining notes are on the crystal's structure and ground state.", "The magnetic orders were compared without spin–orbit coupling, which is strong on Os, and can change which is lowest.", "r²SCAN can choose the wrong magnetic order, or give one to a crystal that really has none."], "caution": "Some of these results are doubtful; see the notes after them.", "values": {"refractive_index_at_long_wavelengths": 3.2, "electronic_permittivity": 10.3, "refractive_index_at_589_nm": 2.74, "refractive_index_at_589_nm_by_polarisation": {"across c": 2.73, "along c": 2.75}, "birefringence_at_long_wavelengths": 0.327, "birefringence_at_589_nm": 0.333, "abbe_number": null, "onset_of_direct_absorption_at_1_per_μm_eV": 0.97, "onset_above_band_gap_eV": 0.09, "onset_of_direct_absorption_at_10_per_μm_eV": 1.11, "direct_absorption_at_589_nm_per_μm": 3.2, "efficiency_of_an_ideal_solar_cell_0.5_μm_thick_by_direct_absorption_percent": 26.9}, "structure": {"cell": {"a": 5.874, "c": 19.557}, "sites": [["Li", "18f", 0.0246, 0.3934, 0.3686], ["Sr", "6c", 0, 0, 0.1624], ["Os", "6c", 0, 0, 0.4387], ["N", "18f", 0.0041, 0.3072, 0.5935]], "relaxed_in": "r²SCAN", "starting_structure": "a calculated one, made by putting other elements into a structure from the Materials Project or the Crystallography Open Database and relaxing it with the learned potential PET-OMat"}, "ground_state": {"method": "r²SCAN", "program": "dft", "energy_above_hull_meV_per_atom": 20, "magnetic_order": "antiferromagnetic"}, "notes_on_the_results": {"notes": ["Every transition is moved up by 0.65 eV, which makes the least direct gap 0.97 eV, as in HSE06. The band gap in HSE06 is 0.88 eV, and without phonons nothing is absorbed between the two.", "The transition across r²SCAN's least direct gap is weak: its Kane energy 2|p|²/m is 0.19 eV, as a mean over polarisations (0.13 across c and 0.32 along c). The first transition at that point whose mean Kane energy is 1 eV or more lies 2.67 eV higher.", "Some polarisation reaches 1 per μm at 0.97 eV, and at 1.07 eV all of them do, a spread of 0.09 eV. By axis, it is first reached at 0.98 eV across c and 0.97 eV along c.", "Up to 8 eV, the mean ε₂, smoothed by 0.1 eV, has peaks of 13 at 1.3 eV, 4.9 at 2.6 eV and 7.0 at 4.2 eV.", "Light of 589 nm lies above the direct gap, so the index there is the real part of a complex one, which we haven't tested and which can change fast with the wavelength. The mean index rises by 0.7255 from 656 to 486 nm, for an Abbe number of 2.4, which doesn't count, since the crystal absorbs at or near those wavelengths.", "Sunlight (AM1.5G) offers 52.1 mA/cm² above the band gap of 0.88 eV, of which a film 500 nm thick on a mirror, with no reflection at its front, absorbs 49.0 by direct transitions. With only the radiative loss of a perfect absorber with that gap, a film's efficiency would be 26.9%. That is as uncertain as the absorption near the edge.", "The shift exceeds the gap that it corrects, so the strength of the absorption near the edge is uncertain. Where that absorption is strong, the index is uncertain too, even at long wavelengths. In a magnet one shift for all transitions is crude, and those within an ion's own shell, which colour many such crystals, are missing. Its magnetic order, with its orbitals, has less symmetry than the given structure, and so adds to any difference between polarisations. Domains, or warmth, would average that part out. If p, d or f levels of Os form a band edge, spin–orbit coupling mixes them, which can brighten a weak or forbidden transition, though not one that parity forbids, and can shrink the spread between polarisations.", "The order of its spins splits polarisations that the given structure makes alike, so the spread of the onsets is unsure, and the birefringence may owe something to that order.", "HSE06 can hold up moments and open a false gap in a compound of a 4d or 5d metal that is really a metal, as many ruthenates and molybdates are.", "The remaining notes are on the crystal's structure and ground state.", "Calculated moments can open a gap as narrow as this crystal's in one that is really a metal, as r²SCAN's do in TaSe₂, though a real gap may also be wider."]}, "run_times": {"this_property": ["HSE06 single point with band energies, 3 runs (32 atoms, 18 k-points, spin-polarised): from 44 s (bands at 8 k-points) to 6.0 min (bands at 11 k-points) on 16 vCPUs, summing to 7.5 min.", "PBEsol+U single point, 4 runs (32 atoms, 8 k-points, spin-polarised): 17 to 29 s each on 4 vCPUs (Intel Xeon), summing to 82 s.", "PBEsol+U search for the lowest filling of the orbitals (32 atoms, 8 k-points, spin-polarised, light settings): 18 s on 4 vCPUs (Intel Xeon).", "r²SCAN single point with independent-particle optics (32 atoms, 100 k-points, 228 bands, k·p interpolation between the k-points, spin-polarised): 5.3 min on 16 vCPUs (Intel Xeon).", "r²SCAN single point with independent-particle optics (32 atoms, 100 k-points, 1 k-point for the optics, 77 empty bands, spin-polarised): 45 s on 16 vCPUs (AMD EPYC).", "Together these used 3.7 vCPU-hours."]}}